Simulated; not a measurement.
{"formula": "ZnF2", "space_group": "P4_2/mnm", "property": "the elastic constants, and the bulk, shear and Young's moduli", "method": {"name": "small strains, starting from the crystal as relaxed in AM05", "program": "VASP 6.6.1", "run_in": "AM05", "as_run": ["VASP strained the relaxed crystal, in AM05."], "in_general": "The cell is strained slightly along each independent direction, its atoms are relaxed, and the elastic constants are read from the stresses, in the ground state's own method and magnetic order. The moduli are Hill's means for a dense polycrystal at 0 K. They say how a perfect crystal gives at first, and nothing of when it yields or breaks. Our DFT code, VASP or ABINIT gives the forces and stresses, and our own scripts fit the constants to them. Outside our DFT code they also relax the atoms, and they correct VASP's stress for its cutoff."}, "notes": ["VASP strained the relaxed crystal, in AM05."], "structure": {"cell": {"a": 4.743, "c": 3.134}, "sites": [["Zn", "2a", 0, 0, 0], ["F", "4f", 0.3042, 0.3042, 0]], "relaxed_in": "AM05", "starting_structure": "a measured one from the Crystallography Open Database"}, "values": {"bulk_modulus_in_GPa": 104, "shear_modulus_in_GPa": 37, "Young's_modulus_in_GPa": 98}, "notes_on_the_results": {"notes": ["Elastic constants in GPa (atoms relaxed under strains of about 1%, x along a and y in the plane of a and b): C₁₁ = 121, C₁₂ = 85.5, C₁₃ = 88.0, C₃₃ = 193, C₄₄ = 34.1, C₆₆ = 77.6.", "A polycrystal, by Hill's mean: bulk modulus 104 GPa, shear modulus 36.6 GPa, Young's modulus 98.3 GPa, Poisson's ratio 0.34."]}, "run_times": {"this_calculation": ["The learned potential PET-OMat, finite-difference Hessian to precondition DFT's relaxation, 4 runs (6 atoms): 9 to 16 s each on 4 vCPUs (AMD EPYC), summing to 45 s.", "VASP, AM05 relaxation in a fixed cell for the elastic constants, 4 runs (6 atoms, 250 k-points): from 38 s (3 steps) to 2.0 min (4 steps) on 16 vCPUs (AMD EPYC), summing to 4.6 min.", "Together these used 77 vCPU-minutes."]}}